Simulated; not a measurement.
{"formula": "Ca6Mg2Rh", "space_group": "Fm-3m", "property": "electric field gradients and quadrupole couplings", "method": {"name": "r²SCAN", "program": "dft", "known_error": "In our tests on 74 crystals, 83 quadrupole couplings of various elements lay typically 10% from the measured ones, and within 25% four times in five, though small ones can be far off."}, "notes": ["The gradients are for atoms at rest. Vzz is the tensor's principal value of largest size. A coupling is the size of eQVzz/h, for the isotope's tabulated quadrupole moment Q (Stone, IAEA, INDC(NDS)-0833, 2021)."], "values": {"sites": {"Ca": {"Vzz_1e21_V_per_m2": -2.0, "asymmetry": 0.0, "Vzz_axis": "along ⟨100⟩ (towards a neighbouring Rh)", "isotope": "43Ca", "quadrupole_coupling_size_MHz": 1.97, "highest_NQR_line_MHz": 0.423}, "Mg": {"Vzz_1e21_V_per_m2": 0.0}, "Rh": {"Vzz_1e21_V_per_m2": 0.0}}}, "structure": {"cell": {"a": 10.806}, "sites": [["Ca", "24e", 0.2495, 0, 0], ["Mg", "8c", 0.25, 0.25, 0.25], ["Rh", "4a", 0, 0, 0]], "relaxed_in": "r²SCAN", "starting_structure": "a calculated one from the Alexandria database"}, "ground_state": {"method": "r²SCAN", "program": "dft", "energy_above_hull_meV_per_atom": 72, "magnetic_order": "none"}, "notes_on_the_results": {"notes": ["Among the atoms of Ca, Vzz lies along 3 different directions."]}, "run_times": {"this_property": ["r²SCAN single point with electric field gradients (9 atoms, 11×11×11 k-mesh): 7 s on 16 vCPUs (AMD EPYC).", "r²SCAN single point with electric field gradients (9 atoms, 9×9×9 k-mesh): 12 s on 4 vCPUs (AMD EPYC).", "Together these used 2.7 vCPU-minutes."]}}